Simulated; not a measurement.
{"formula": "SrLaPd5Ge2", "space_group": "P4/mmm", "property": "plasma frequency and Fermi velocity", "method": {"name": "r²SCAN", "program": "The DFT code and BoltzTraP2 26.3.1", "known_error": "In our tests on 28 metals, its plasma frequencies missed the measured ones by 13% in the median and were mostly too high, most of all in the magnets Fe and FeSn, at 1.7 and 2.6 times the measured."}, "notes": ["BoltzTraP2 interpolated the bands from 1903 irreducible k-points. The sums over the Fermi surface are at 300 K, without spin–orbit coupling. The plasma frequency is Drude's, unscreened. All electrons are taken to have one mean free path λ, which isn't calculated. Correlations that make electrons heavier are left out."], "structure": {"cell": {"a": 4.44, "c": 8.808}, "sites": [["Sr", "1a", 0, 0, 0], ["La", "1b", 0, 0, 0.5], ["Pd", "1c", 0.5, 0.5, 0], ["Pd", "4i", 0, 0.5, 0.2306], ["Ge", "2h", 0.5, 0.5, 0.3517]], "relaxed_in": "r²SCAN", "starting_structure": "a calculated one from the Alexandria database"}, "values": {"plasma_frequency_eV": 4.58, "rms_fermi_velocity_1e5_m_per_s": 4.94, "resistivity_times_mean_free_path_1e-16_ohm_m2": 13.0, "lowest_plasma_frequency_eV": 4.33, "highest_plasma_frequency_eV": 4.7, "resistivity_times_mean_free_path_along_best_axis_1e-16_ohm_m2": 12.1, "resistivity_times_mean_free_path_along_worst_axis_1e-16_ohm_m2": 15.4}, "ground_state": {"method": "r²SCAN", "program": "dft", "energy_above_hull_meV_per_atom": 78, "magnetic_order": "none"}, "notes_on_the_results": {"notes": ["The plasma frequency is 4.70 eV in the ab plane and 4.33 along c, with a root mean square of 4.58. On their own k-mesh, these sums have 0.64 states per eV and atom at the Fermi level.", "The resistivity times λ is 12.1 × 10⁻¹⁶ Ω m² in the ab plane and 15.4 along c, with a harmonic mean of 13.0."]}, "run_times": {"this_property": ["r²SCAN single point with band energies (9 atoms, 294 k-points, bands at 56 k-points): 18 s on 4 vCPUs (AMD EPYC).", "r²SCAN single point with band energies, 9 runs (9 atoms, 294 k-points): from 9 s (bands at 126 k-points) to 20 s (bands at 320 k-points) on 16 vCPUs (AMD EPYC), summing to 2.4 min.", "BoltzTraP2, band interpolation and Boltzmann transport, 5 runs (9 atoms, 5 bands): from 7 s (56 irreducible k-points) to 44 s (1,903 irreducible k-points) on 4 vCPUs (AMD EPYC), summing to 81 s.", "Together these used 45 vCPU-minutes."]}}